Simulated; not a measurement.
{"step": "SiH3CH3* → SiH2CH3* + H*", "covered_by": "Co*, 24 in the cell, or 20.5 a nm²", "face": "CoSi(100)", "about": "Part of a network of reactions for the thermal atomic layer deposition of CoSi on itself. The slab was cut from the crystal at rev-vdW-DF2's lattice (a = 4.419 Å), and is 7.5 Å thick, with its lowest 50% of atoms held and Co and Si outermost. In rev-vdW-DF2 it had the lowest surface energy, by only 1 to 3%, of 29 endings of 6 low-index faces that aren't polar, each in its smallest cell, at chemical potentials midway between those of the film's equilibria with its two neighbouring solids. In rev-vdW-DF2's tests of this slab with Cl, CO and an adatom, a finer k-mesh than the energies' moved an energy of adsorption by up to 0.008 eV (0.5%), a wider cell (where the site was the same) by 0.005 eV (0.3%), and more held layers by 0.01 eV (0.7%), where the percentages are of those energies' mean size. The clean slab has no moment in rev-vdW-DF2, but r²SCAN+rVV10 has a magnetic state that is 20 meV an atom lower, which isn't used.", "method": "Plane-wave PAW DFT in our DFT code. rev-vdW-DF2 made the structures and vibrations, from starts that learned potentials proposed, and r²SCAN+rVV10, optB88-vdW and RPBE are single points on those structures. optB88-vdW is close kin to rev-vdW-DF2, so their agreement shows little. RPBE has no dispersion, so it binds large fragments too weakly, to the slab and to each other. A star marks what is adsorbed. Energies are electronic, with no zero-point energy unless they say so. PET-MAD ran with D3 dispersion. The slab is Co48Si48, with its lowest 48 atoms held, in a cell of 1.17 nm² by 27.5 Å, with a dipole correction. Its k-mesh is 2×2 shifted for structures and 3×3 for energies, which are extrapolated from a Gaussian smearing of 0.2 eV. Each energy had a search for lower electronic states. rev-vdW-DF2's also tested for a magnet, and the other methods have spin only where it found one. In a bond or a structure the slab's atoms are marked (s) and the layer's (l), and z is from the slab's highest atom under the layer alone. Atoms count as bonded within 1.22 times the sum of their covalent radii plus 0.1 Å, and hollows of different stacking aren't told apart. Wavenumbers are with the slab held still, so by the reduced mass the stretch of a bond to one of its atoms is too low, by up to about half where that atom is much the lighter. The layer is held still too, so the stretch of a heavy atom's bond to one of its light atoms can be several times too low. The layer serves as the surface. Its atoms stay near their places in the lowest arrangement found in which all touch the slab, and none of the slab's moves by over about 1.8 Å. Each energy is taken against that layer alone. Whatever the equation names is added to the whole layer. Whether such a layer would form, or last at a process's temperature, isn't tested here. Each reactant and product is at its lowest found, in a cell of its own with the whole layer.", "the_layer_alone_in_rev-vdW-DF2": {"copies_by_their_bonds": {"Co to 1 Co and 1 Si": 12, "Co to 2 Co and 3 Si": 6, "Co to 3 Co and 2 Si": 6}, "contacts_of_bonding_length_between_copies": {"Co–Co": 72}}, "search": "The learned potential PET-MAD began 18 scans and 40 guesses with the bonds half made, and refined the lowest. DFT tried 1 of its lowest paths, and a lower one may exist. Moves between sites are taken to be faster than the step.", "known_errors": ["Against 15 barriers of small molecules on Ru, Rh, Ir and NiAl, derived from measurements (three are those of functionals that match molecular beams, one of them RPBE), the mean absolute error was 0.41 eV (46% of the mean size) in rev-vdW-DF2, 0.50 (55%) in r²SCAN+rVV10, 0.35 (39%) in optB88-vdW and 0.16 (18%) in RPBE. On average rev-vdW-DF2 put the 7 from the gas 0.56 eV (77%) too low, the 5 splittings on the surface 0.29 eV (31%) too low and the 3 recombinations 0.28 eV (22%) too high. In rev-vdW-DF2, 29 differences between them of over 0.2 eV (0.87 on average) were 58% off, and 86% had the right sign. So rev-vdW-DF2 missed our pass mark (0.2 eV and 25%, with differences under 50% off and 85% right in sign). RPBE met it. Trends between faces are barely tested. No measured case had a halogen, a precursor or a large ligand, or was on Mo or a silicide.", "That check is of clean faces. Among spectators only two values were checked, water's binding among O on Ru and CO's barrier to burning among O on Rh (with 0.44 of a layer, against the measured 0.5), and the mean absolute error was 0.18 eV (20% of the mean size) in rev-vdW-DF2, 0.33 (37%) in r²SCAN+rVV10, 0.18 (21%) in optB88-vdW and 0.27 (30%) in RPBE. These are too few for a pass.", "A lower arrangement may exist. A fragment that is no step's reactant has seldom had such a start.", "It found one for 1 of the 2 that had none.", "In 14 random cases with no spin in the narrower cells, VASP's r²SCAN+rVV10 gave the saddles' heights over their two ends within 0.008 eV of this program's on average (1.0% of their mean size), and 0.04 eV at worst."], "outcome": "On the lowest proposed path DFT couldn't converge this step's saddle, so the barrier is only an estimate, which may be too high or too low. The top is no stationary point: DFT relaxed it with its reacting coordinates held where PET-MAD's path was highest, and with springs on any other bond within the adsorbate that was about to part. ", "top_above_the_free_molecule_eV": {"clean": {"rev-vdW-DF2": -1.01, "r²SCAN+rVV10": -1.25, "optB88-vdW": -0.88, "RPBE": -0.3}}, "top_above_the_products_eV": {"clean": {"rev-vdW-DF2": 0.48, "r²SCAN+rVV10": 0.54, "optB88-vdW": 0.41, "RPBE": 0.39}}, "in_rev-vdW-DF2": {"apart": {"SiH2CH3*": "Si to 5 Co; H to 1 Co (×2)", "H*": "H to 3 Co"}, "at_the_top": {"bonds_to_the_slab_Å": {"Si5–Co(l)": [2.14, 2.32, 2.35], "H6–Co(l)": [1.51], "H7–Co(l)": [1.71, 1.73], "H8–Co(l)": [1.61]}, "own_bonds_Å": {"C1–H2": 1.1, "C1–H3": 1.1, "C1–H4": 1.1, "C1–Si5": 1.87, "Si5–H7": 1.78, "Si5–H8": 1.72}, "bader_charge_e": -0.02, "bader_charges_e": {"H2": 0.03, "H3": 0.04, "H4": 0.04, "Si5": 1.68, "H6": -0.18, "H7": -0.42, "H8": -0.49}, "work_function_eV": {"the_layer_alone": 5.01, "with_it": 4.56}, "moment_of_the_cell_μB": {"the_layer_alone": 41.32, "with_it": 38.56}, "wavenumbers_cm-1": "411i 94 105 119 191 207 225 295 315 504 713 744 754 987 1050 1225 1280 1391 1397 1563 1849 2945 3026 3032"}}, "notes": ["In rev-vdW-DF2 the minimum just before the top lies 0.40 eV below the lowest state that the reactant's own search found, so no energy or rate is taken from that state."], "doubts": ["Some of these results are doubtful; see the notes after them."], "notes_on_the_results": {"doubts": ["SiH2CH3* has a moment, but r²SCAN+rVV10 would make the whole slab a magnet. So that method ran without spin, and its energy includes rev-vdW-DF2's change with spin, of -4.41 eV.", "In rev-vdW-DF2 1 of 5 starts of SiH2CH3* didn't stay as they were. The lowest of those became SiCH3* + 2 H*, 0.79 eV below the given state, which may be short-lived.", "H* has a moment, but r²SCAN+rVV10 would make the whole slab a magnet. So that method ran without spin, and its energy includes rev-vdW-DF2's change with spin, of -4.86 eV.", "The top has a moment, but r²SCAN+rVV10 would make the whole slab a magnet. So that method ran without spin, and its energy includes rev-vdW-DF2's change with spin, of -4.25 eV.", "The layer alone has a moment, but r²SCAN+rVV10 would make the whole slab a magnet. So that method ran without spin, and its energy includes rev-vdW-DF2's change with spin, of -4.89 eV."]}, "run_times": ["a search for a fragment's layers with the learned potential PET-MAD (124 atoms): 4,373 s on 16 vCPUs (AMD EPYC).", "anneals by molecular dynamics, and relaxations with a learned potential, and not DFT (120 atoms): 119 s on one shared H100.", "relaxations with a learned potential, and not DFT (120 atoms): 2 s on one shared H100.", "rev-vdW-DF2 relaxation of a slab in our DFT code, 5 runs (120 atoms): 285 to 1,012 s each on 16 vCPUs (AMD EPYC, Intel Xeon).", "rev-vdW-DF2 single point on a slab in our DFT code, with a search for lower electronic states, 3 runs (120 to 128 atoms): 250 to 279 s each on 32 vCPUs (AMD EPYC).", "a search for a fragment's poses with the learned potential PET-MAD (128 atoms): 1,120 s on 16 vCPUs (Intel Xeon).", "a search for a step's saddles with the learned potential PET-MAD (128 atoms): 2,987 s on 16 vCPUs (AMD EPYC).", "rev-vdW-DF2 search for a saddle and its ends in our DFT code, with the learned potential PET-MAD choosing the steps (128 atoms): 6,584 s on 16 vCPUs (AMD EPYC).", "r²SCAN+rVV10 single point on a slab in our DFT code, with a search for lower electronic states, 2 runs (120 to 128 atoms): 234 to 289 s each on 16 vCPUs (AMD EPYC).", "rev-vdW-DF2 single point on a slab in our DFT code, with a search for lower electronic states, 3 runs (120 to 128 atoms): 103 to 682 s each on 16 vCPUs (AMD EPYC, Intel Xeon).", "optB88-vdW single point on a slab in our DFT code, with a search for lower electronic states, 2 runs (120 to 128 atoms): 281 to 337 s each on 32 vCPUs (AMD EPYC).", "RPBE single point on a slab in our DFT code, with a search for lower electronic states, 2 runs (120 to 128 atoms): 314 to 385 s each on 32 vCPUs (AMD EPYC).", "rev-vdW-DF2 force constants of an adsorbate by finite differences in our DFT code, 2 runs (128 atoms): 1,408 to 1,980 s each on 16 vCPUs (AMD EPYC, Intel Xeon)."]}